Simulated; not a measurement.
{"formula": "PbY3O6", "space_group": "R-3", "property": "electric field gradients and quadrupole couplings", "method": {"name": "r²SCAN", "program": "dft", "known_error": "In our tests on 74 crystals, 83 quadrupole couplings of various elements lay typically 10% from the measured ones, and within 25% four times in five, though small ones can be far off."}, "notes": ["The gradients are for atoms at rest. Vzz is the tensor's principal value of largest size. A coupling is the size of eQVzz/h, for the isotope's tabulated quadrupole moment Q (Stone, IAEA, INDC(NDS)-0833, 2021). A site's number counts its element's sites in the structure's order.", "Spin–orbit coupling is left out, which can move the gradients at and beside Pb. In our tests it moved some heavy elements' by next to nothing, and Bi's in Bi₂Se₃ by over half.", "We haven't compared a gradient at Pb1 and Pb2 with measurement, so the known error doesn't cover it.", "The remaining notes are on the crystal's structure and ground state.", "The gap in r²SCAN is typically 20 to 30% too narrow, by our tests."], "structure": {"cell": {"a": 9.773, "c": 11.181}, "sites": [["Pb", "3a", 0, 0, 0], ["Pb", "3b", 0, 0, 0.5], ["Y", "18f", 0.0412, 0.2667, 0.2074], ["O", "18f", 0.0288, 0.2432, 0.4031], ["O", "18f", 0.0308, 0.1839, 0.8744]], "relaxed_in": "r²SCAN", "starting_structure": "a calculated one from the Alexandria database"}, "values": {"sites": {"Pb1": {"Vzz_1e21_V_per_m2": -12.1, "asymmetry": 0.0}, "Pb2": {"Vzz_1e21_V_per_m2": 16.1, "asymmetry": 0.0}, "Y": {"Vzz_1e21_V_per_m2": 6.87, "asymmetry": 0.36}, "O1": {"Vzz_1e21_V_per_m2": 1.7, "asymmetry": 0.47, "Vzz_axis": "at 68° to its shortest bond (to Y)", "isotope": "17O", "quadrupole_coupling_size_MHz": 1.05, "highest_NQR_line_MHz": 0.304}, "O2": {"Vzz_1e21_V_per_m2": 5.8, "asymmetry": 0.1, "Vzz_axis": "towards a neighbouring Pb", "isotope": "17O", "quadrupole_coupling_size_MHz": 3.59, "highest_NQR_line_MHz": 1.07}}}, "ground_state": {"method": "r²SCAN", "program": "dft", "energy_above_hull_meV_per_atom": 61, "magnetic_order": "none"}, "notes_on_the_results": {"notes": ["By Löwdin's projections, O1's p orbital along the axis of Vzz holds 1.64 electrons, and the two across it 1.69 each on average; O2's p orbital along the axis of Vzz holds 1.57 electrons, and the two across it 1.73 each on average. These counts move charge from anions to cations, so they compare only between sites with like neighbours, and to about 0.03 electron. In our tests an imbalance of under 0.2 electron followed the gradient poorly."]}, "run_times": {"this_property": ["r²SCAN single point with electric field gradients (20 atoms, 128 k-points): 8 s on 16 vCPUs (Intel Xeon).", "r²SCAN single point (20 atoms, 128 k-points): 14 s on 16 vCPUs (Intel Xeon).", "Together these used 5.9 vCPU-minutes."]}}